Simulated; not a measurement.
{"formula": "Mn2Al4Si5O18", "space_group": "Cccm", "property": "lattice thermal conductivity", "of": {"temperature_K": 600}, "method": {"name": "the phonons' Boltzmann equation with three-phonon, four-phonon and isotope scattering but none by spins, and wave-like tunnelling between branches, on forces from r²SCAN+U", "program": "The DFT code, phono3py 4.13 and FourPhonon 1.3, with our own scripts for the force constants", "known_error": "In our test of r²SCAN near 300 K on 44 crystals that are bonded in three dimensions, it lay typically 13% above single crystals' measured values and 50% above polycrystals', and one in ten was off by a factor of 2. None of those was a metal or a magnet, or held hydrogen."}, "notes": ["The conductivity is a mean over directions, for the perfect lattice as it is at 0 K, whether or not that survives to this temperature.", "The force constants were fitted to the forces in 36 randomly displaced supercells, with Born charges found by perturbation theory with PBEsol+U, on the crystal as relaxed in that, with a U of 3.9 eV on Mn.", "The forces are those of the antiferromagnetic state that was calculated, at 0 K. Heat that the spins carry is left out, and so is their scattering of phonons. That scattering would lower the lattice's part, above all where the spins are disordered. In our test at 300 K, MnF₂, MnO and MnTe, and NiO and Fe₂O₃ with a U, came out at 0.7 to 1.4 times their measured conductivities, but Cr₂O₃ at 3.4 times.", "The strongest bonds set the cubic forces' share, which says little of a loosely held atom.", "The carriers' medians are weighted by the heat that each mode carries, and that of the free path needn't be the product of the other two. These medians follow whichever modes still carry the heat, so more scattering can raise them.", "Branches are counted from the lowest at each wavevector.", "The phonons' mesh has 90 wavevectors, and a listed mode's share of the heat is that of all its equivalent wavevectors together. The modes nearest Γ also stand for the longer waves that the mesh misses, so their shares, and those of the lowest frequencies, depend on the mesh. The four-phonon rates are sampled at random, so the lifetime and share of a mode that is scattered mostly that way can be far off.", "Tunnelling between branches is in the conductivity, and is left out of the shares of the heat and of the medians.", "An element's sites are numbered in the order in which the structure lists them.", "The heat capacity and the diffusivity too are the vibrations' alone.", "Wavevectors q are in the reciprocal axes of the conventional cell. After ≡ comes the shortest equivalent one.", "The remaining notes are on the crystal's structure and ground state.", "In our tests on oxides of divalent Mn or Ni, the gap in r²SCAN with a U was mostly too narrow, by up to 1.8 eV.", "r²SCAN+U can choose the wrong magnetic order, or give one to a crystal that really has none."], "caution": "The crystal's structure or ground state is in some doubt; see the notes after the results.", "structure": {"cell": {"a": 9.895, "b": 17.45, "c": 9.308}, "sites": [["Mn", "8h", 0, 0.1628, 0.25], ["Al", "8k", 0.25, 0.25, 0.25], ["Al", "8l", 0.1941, 0.9523, 0], ["Si", "4a", 0, 0, 0.25], ["Si", "8l", 0.0815, 0.6884, 0], ["Si", "8l", 0.2314, 0.365, 0], ["O", "8l", 0.0744, 0.3385, 0], ["O", "8l", 0.1864, 0.6192, 0], ["O", "8l", 0.2482, 0.455, 0], ["O", "16m", 0.0862, 0.0594, 0.3491], ["O", "16m", 0.106, 0.2574, 0.3586], ["O", "16m", 0.1973, 0.1736, 0.1417]], "relaxed_in": "r²SCAN+U (U = 1.7 eV on Mn)", "starting_structure": "a measured one from the Crystallography Open Database"}, "values": {"conductivity_W_per_m_K": 3.0, "conductivity_by_axis_W_per_m_K": {"a": 2.6, "b": 2.8, "c": 3.5}, "isotopically_pure_conductivity_W_per_m_K": 3.0, "conductivity_in_100_nm_grains_W_per_m_K": 2.5, "conductivity_by_axis_within_one_100_nm_grain_W_per_m_K": {"a": 2.3, "b": 2.2, "c": 2.9}, "frequency_below_which_heat_is_carried_in_100_nm_grains_cm-1": {"50%": 66, "90%": 351}, "percent_of_heat_by_the_lowest_three_branches_in_100_nm_grains": 59, "lattice_thermal_diffusivity_mm2_per_s": 1.2, "isochoric_heat_capacity_MJ_per_m3_K": 2.57, "heat_carriers": {"median_free_path_nm": 25, "median_speed_km_per_s": 3.7, "median_lifetime_ps": 6.4, "percent_of_heat_capacity_that_carries_half_the_heat": 0.39}, "frequency_below_which_heat_is_carried_cm-1": {"50%": 58, "90%": 290}, "percent_of_heat_by_frequency_cm-1": {"0 to 50": 30, "50 to 100": 43, "100 to 150": 8, "150 to 200": 5, "200 to 250": 3, "250 to 300": 1, "300 to 350": 2, "350 to 400": 1, "400 to 450": 1, "450 to 500": 1, "over 500": 5}, "percent_of_heat_by_branch": {"1": 32, "2": 26, "3": 11, "4": 1, "5": 1, "6": 1, "7 to 174": 28}, "modes_that_carry_the_most_heat": [{"branch": 1, "at": "q = (0, 1/3, 1/5)", "equivalent_wavevectors": 4, "frequency_cm-1": 40, "speed_km_per_s": 4.0, "lifetime_ps": 21, "percent_of_heat": 5.0}, {"branch": 3, "at": "q = (0, 0, 1/5)", "equivalent_wavevectors": 2, "frequency_cm-1": 56, "speed_km_per_s": 7.5, "lifetime_ps": 8.7, "percent_of_heat": 4.4}, {"branch": 2, "at": "q = (0, 1/3, 0)", "equivalent_wavevectors": 2, "frequency_cm-1": 30, "speed_km_per_s": 4.6, "lifetime_ps": 28, "percent_of_heat": 4.3}, {"branch": 2, "at": "q = (0, 0, 1/5)", "equivalent_wavevectors": 2, "frequency_cm-1": 30, "speed_km_per_s": 4.2, "lifetime_ps": 28, "percent_of_heat": 4.2}, {"branch": 2, "at": "q = (0, 1/3, 1/5)", "equivalent_wavevectors": 4, "frequency_cm-1": 42, "speed_km_per_s": 4.3, "lifetime_ps": 13, "percent_of_heat": 3.8}, {"branch": 1, "at": "q = (0, 0, 1/5)", "equivalent_wavevectors": 2, "frequency_cm-1": 28, "speed_km_per_s": 4.0, "lifetime_ps": 27, "percent_of_heat": 3.8}, {"branch": 1, "at": "q = (0, 1/3, 0)", "equivalent_wavevectors": 2, "frequency_cm-1": 25, "speed_km_per_s": 3.8, "lifetime_ps": 35, "percent_of_heat": 3.7}, {"branch": 1, "at": "q = (1/3, 1/3, 1/5)", "equivalent_wavevectors": 8, "frequency_cm-1": 58, "speed_km_per_s": 3.5, "lifetime_ps": 7.8, "percent_of_heat": 3.5}], "heat_capacity_weighted_anharmonic_linewidth_percent_of_frequency": 3.5, "cubic_forces_at_classical_thermal_displacements_percent_of_harmonic": 19, "four_phonon_percent_of_heat_carrying_phonons_scattering": 17, "tunnelling_percent_of_conductivity": 35}, "ground_state": {"method": "r²SCAN+U", "program": "dft", "energy_above_hull_meV_per_atom": 11, "magnetic_order": "antiferromagnetic", "kind_of_order_is_decided_in_this_method": false}, "notes_on_the_results": {"notes": ["The conductivity would be 16% higher without four-phonon scattering, and unchanged in the relaxation-time approximation.", "Our own correction for the longest sound waves, which phono3py's mesh samples poorly, gives 11% of the conductivity.", "The grains' walls are taken to scatter every phonon. The conductivity in grains includes 1.0 W/(m K) of tunnelling, which was calculated again with the walls' scattering added to the modes' widths. The values by axis within one grain include tunnelling.", "Tunnelling isn't calculated again for the mean values without four-phonon scattering and with one isotope of each element, but is held at 1.0 W/(m K).", "By the fitted force constants, the lowest optical mode at Γ is 75 cm⁻¹, with 65% of its kinetic energy on O (20% on O1 and 13% on O3), 14% on Al (14% on Al1) and 14% on Si; and the lowest mode of the waves that double the cell, at the zone-boundary point q = (1, 0, 0) ≡ (0, 1, 0), is 59 cm⁻¹, moving the atoms mostly along c, with 45% of its kinetic energy on O (17% on O5 and 16% on O6), 22% on Si (12% on Si3 and 11% on Si2), 19% on Mn and 14% on Al (14% on Al1). A mode can be low because its atoms are heavy, so these shares needn't show which atom is held most loosely.", "A separate calculation of its harmonic spectrum, by frozen waves, found no imaginary mode at its own wavevectors.", "The remaining notes are on the crystal's structure and ground state.", "Its volume ends 5% larger than in the measured structure from which it began, which is beyond the usual error.", "The magnetic order is undecided, since the lowest states are too close to rank with confidence.", "The gap depends on the order: in r²SCAN+U and on the same k-points, another state, with a net moment of 5.0 μB per formula unit, has a gap that is 0.11 eV narrower."]}, "run_times": {"this_property": ["Drawing of randomly displaced supercells: 6 s on 4 vCPUs (Intel Xeon).", "r²SCAN+U single point, 40 runs (spin-polarised): from 33 s (174 atoms, 2 k-points) to 2.2 min (174 atoms, 4 k-points) on 16 vCPUs (AMD EPYC), summing to 47 min.", "PBEsol+U single point, 2 runs (58 atoms, spin-polarised): 25 s (16 k-points) and 58 s (60 k-points) on 16 vCPUs (AMD EPYC).", "PBEsol+U relaxation (58 atoms, 16 k-points, spin-polarised, 6 steps): 49 s on 16 vCPUs (AMD EPYC).", "PBEsol+U single point with band energies, 2 runs (58 atoms, 60 k-points, spin-polarised): 75 s (bands at 15 k-points) and 1.8 min (bands at 40 k-points) on 16 vCPUs (AMD EPYC).", "PBEsol+U DFPT permittivity and Born charges with their ground state (58 atoms, 16 k-points, spin-polarised): 16 min on 16 vCPUs (AMD EPYC).", "phono3py and FourPhonon, phonon Boltzmann transport with three-phonon scattering and randomly sampled four-phonon processes, after a fit of force constants to given forces (58 atoms, 90 three-phonon q-points): 15 min on 16 vCPUs (AMD EPYC).", "Together these used 22 vCPU-hours."]}}